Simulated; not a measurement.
{"formula": "CsAs3O8", "space_group": "C2/c", "property": "refractive index and optical absorption", "method": {"name": "r²SCAN by independent particles, moved to HSE06's gap, without excitons, local fields, phonons or spin–orbit coupling", "program": "dft", "known_error": "In our tests on 54 crystals with direct gaps over 1.2 eV, it missed the refractive index measured below the gap by 3% on average, while Abbe numbers were about a quarter too high, and absorption near the edge was often only half the measured."}, "notes": ["The remaining notes are on the crystal's structure and ground state.", "The gap in r²SCAN is typically 20 to 30% too narrow, by our tests."], "structure": {"cell": {"a": 8.566, "b": 11.747, "c": 7.625, "beta": 112.7}, "sites": [["Cs", "4e", 0, 0.0763, 0.25], ["As", "4e", 0, 0.4311, 0.25], ["As", "8f", 0.1222, 0.3267, 0.9284], ["O", "8f", 0.1038, 0.3244, 0.68], ["O", "8f", 0.1131, 0.3417, 0.1707], ["O", "8f", 0.1403, 0.4896, 0.9272], ["O", "8f", 0.1504, 0.1734, 0.9702]], "relaxed_in": "r²SCAN", "starting_structure": "a measured one from the Crystallography Open Database"}, "values": {"refractive_index_at_long_wavelengths": 1.74, "electronic_permittivity": 3.03, "refractive_index_at_589_nm": 1.76, "refractive_index_at_589_nm_by_polarisation": {"at 26° from c": 1.75, "along b": 1.76, "at 48° from a": 1.78}, "birefringence_at_long_wavelengths": 0.035, "birefringence_at_589_nm": 0.035, "abbe_number": 49, "onset_of_direct_absorption_at_1_per_μm_eV": 5.19, "onset_above_band_gap_eV": 0.59, "onset_of_direct_absorption_at_10_per_μm_eV": 5.92, "direct_absorption_at_589_nm_per_μm": 0, "efficiency_of_an_ideal_solar_cell_0.5_μm_thick_by_direct_absorption_percent": 0.0}, "ground_state": {"method": "r²SCAN", "program": "dft", "energy_above_hull_meV_per_atom": 0, "magnetic_order": "none"}, "notes_on_the_results": {"notes": ["Every transition is moved up by 1.24 eV, which makes the least direct gap 4.60 eV, as in HSE06. That is also its band gap.", "The transition across r²SCAN's least direct gap, at Γ, is forbidden or nearly so: its Kane energy 2|p|²/m is under 0.01 eV. The first transition at that point whose mean Kane energy is 1 eV or more lies 1.25 eV higher.", "Direct absorption that is under 1 per μm, but can still matter in a thick piece, begins at the least direct gap of 4.60 eV.", "Some polarisation reaches 1 per μm at 5.04 eV, and at 5.43 eV all of them do, a spread of 0.39 eV. The first polarisation lies along b and the last at 38° from a, 90° apart.", "Up to 12 eV, the mean ε₂, smoothed, has peaks of 1.9 at 7.6 eV and 4.4 at 11.4 eV.", "The onsets share the error of HSE06's gap. In our tests on crystals other than halides to which it gave 4 to 6 eV, HSE06 missed 14 measured band gaps by 0.4 eV on average, nearly always too narrow, and 28 edges of absorption by as much, either way."]}, "run_times": {"this_property": ["HSE06 single point with band energies (24 atoms, 18 k-points, bands at 4 k-points): 22 s on 16 vCPUs (AMD EPYC).", "r²SCAN single point with independent-particle optics, 2 runs (24 atoms, 45 k-points): 27 s (1 k-point for the optics, 39 empty bands) and 12 min (75 empty bands) on 4 vCPUs (AMD EPYC).", "Together these used 54 vCPU-minutes."]}}